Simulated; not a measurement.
{"what": "The least recoil energy that knocks H off a surface, as in sputtering and in the ion step of plasma atomic layer etching", "surface": "bare Si(100), with buckled dimers (p(2×2)), then modified (added H: 4 in the cell, or 3.4 per nm²)", "kick": "It's given to the H atom, along the outward normal.", "series": "Other records change the material, its ending, the modifier, its coverage, the kicked atoms or the angle.", "method": "Born–Oppenheimer molecular dynamics in plane-wave PAW DFT, with r²SCAN in VASP, a cutoff of 400 eV and no dipole correction. It has a shifted 2×2 mesh, Gaussian smearing of 0.08 eV, whose free energy it follows, and the PAW files H and Si.", "search": "The kicked atoms are given one common velocity, and the rest start still, at 0 K. Velocity Verlet moves them on VASP's forces, with no thermostat and a time step that keeps each move under about 0.1 Å. As bonds stretch, the electrons are solved again from spin-polarised starts, and a lower state is taken. A trial near the threshold then goes back to about where that state became the lower. The energy that it still gains is added to the outward motion of the kicked atoms and their ligands. A trial ends once the leading atom has turned back, or has come clear, with whatever it carries, by 2.5 Å more than the covalent radii's sum and at least 4 Å, or by 0.8 Å less once it's over the whole slab and pulled by under 0.2 eV/Å. One that does neither in 1.6 ps or 700 steps, or that nears the slab's next image, counts as not leaving. One that is clear counts as leaving if it has energy to spare. That is its kinetic energy along the normal, less the binding that remains and the numerical drift of the total energy, of which a hot molecule, or one with atoms that weren't kicked, is charged only its rise's share. The binding comes from the slab and the fragment calculated apart, each neutral and as it stands. Kicks are tried until one that takes it off and one that doesn't lie within 6%. That assumes that a stronger kick never does less, which can fail where the atom runs into others or can take them with it. Where that seemed likely, a weaker kick was tried too.", "limits": "This is one site and one direction, and counts only the first flight. What leaves is taken to be neutral, and the electrons stay in their lowest state that was found. Their total spin is free to change, which a real flight may be too quick for, and would then cost more. There are no vibrations, which would spread the threshold, and no spin–orbit coupling, which would lower it for a heavy open-shell atom. It isn't the ion energy at which sputtering begins, since an ion passes on only part of its energy, and that has to be turned outwards.", "check_against_measurements": "Three thresholds in r²SCAN were checked against electron-beam damage. A threshold's largest part is the energy to free an atom, which was checked by 24 elements' cohesive energies, without zero-point or spin–orbit terms. In r²SCAN those are a mean of 0.36 eV (6%) off, and the differences between elements 0.51 eV (25%), of which 94% have the right sign. The three thresholds meet the marks that were set beforehand, but those differences miss theirs, of 20%, so a comparison between elemental solids is rough. Its bonds to other elements weren't checked.", "slab": "H₂₀Si₅₆, over 118 Å². The slab was cut from the bulk crystal, with 7 atomic layers and an H-capped back. The lowest 2 layers and their H are held. Of the surface before its modification: The p(2×2) buckling stands in for the real face's closely related c(4×2). The modified layer is the lowest, in r²SCAN+rVV10 in our DFT code, of those that learned potentials proposed after 5,730 trial structures. A plasma leaves a layer that is less ordered, and often thicker. Its lattice is r²SCAN+rVV10's, from our DFT code. Its free atoms were relaxed in r²SCAN in VASP, to a largest force of 0.03 eV/Å.", "threshold_in_r²SCAN": {"eV": 3.6, "between_eV": [3.507, 3.7], "found": "as the middle of those two kicks, to within 2.7%", "the_H_leaves_just_above_it_as": "H", "ratio_to_the_frozen_removal_energy": 1.03}, "the_kicked_atoms": {"about": "In r²SCAN, before the kick. Bonds are judged by distance, up to 1.25 times the covalent radii's sum, but none is counted between a compound's cations, and only one for an H on a non-metal. Bader's charges scatter by about 0.1 e between like atoms, and divide a bond between the host's own atoms unreliably.", "kicked_mass_Da": 1.0, "depth_of_the_H_under_the_highest_atom_Å": 0.0, "bonds_to_the_rest_Å": {"H–Si": [1.49]}, "Bader_charges_e": {"the_kicked_H": -0.61, "mean_of_the_atoms_that_hold_it": {"Si": 0.6}}, "the_slab's_gap_on_these_k_points_eV": 0.79}, "frozen_removal_energy": {"about": "The energy to take the kicked atoms far away with every atom frozen, theirs and the slab's, as single points on the r²SCAN structure. The slab and the free atoms are each neutral, and each the lowest that a few starting spins led to. The other methods start from r²SCAN's electronic states, and only rVV10 has long-range dispersion. Nothing relaxes, so it's more than a desorption energy.", "eV": {"r²SCAN": 3.5, "r²SCAN+rVV10": 3.51, "PBEsol": 3.49, "RPBE": 3.34, "HSE06": 3.49}, "the_methods": "agree that it costs energy", "spread_eV": 0.17, "spread_%_of_r²SCAN's": 4.9, "moments_in_r²SCAN_μB": {"free H": 1, "the slab that is left": 1.0}}, "trials_in_r²SCAN": [{"kick_eV": 3.507, "outcome": "the H turned back", "after_fs": 42, "steps_calculated": 40, "highest_rise_Å": 2.22, "gained_by_changes_of_spin_state_eV": 0.03, "drift_of_the_total_energy_%_of_the_kick": -0.1}, {"kick_eV": 3.7, "outcome": "H leaves", "after_fs": 20, "steps_calculated": 33, "highest_rise_Å": 2.37, "kinetic_energy_along_the_normal_eV": 0.17, "binding_that_remains_eV": 0.08, "spare_eV": 0.09, "gained_by_changes_of_spin_state_eV": 0.03, "drift_of_the_total_energy_%_of_the_kick": -0.1}, {"kick_eV": 5.2, "outcome": "H leaves", "after_fs": 10, "steps_calculated": 30, "highest_rise_Å": 2.31, "kinetic_energy_along_the_normal_eV": 1.73, "binding_that_remains_eV": 0.09, "spare_eV": 1.64, "gained_by_changes_of_spin_state_eV": 0.04, "drift_of_the_total_energy_%_of_the_kick": 0.0}], "the_slowest_flight_that_left": {"about": "In r²SCAN, after the kick of 3.7 eV. The rise, the kinetic energy and the pull are along the normal, for the centre of mass of the kicked atoms with any ligands that hung on them, less any that have broken away. Their moment is that within the PAW spheres, which hold only part of it.", "columns": ["fs", "rise_Å", "kinetic_energy_eV", "the_cell's_potential_energy_eV", "pull_back_eV_per_Å", "moment_μB"], "rows": [[2.14, 0.53, 2.6, 1.09, 2.89, 0.0], [4.94, 1.05, 1.2, 2.46, 2.37, 0.0], [9.13, 1.56, 0.52, 3.1, 0.8, 0.32], [15.1, 2.05, 0.25, 3.36, 0.34, 0.36]], "hardest_pull_eV_per_Å": 2.89, "at_a_rise_of_Å": 0.53, "as_H_comes_clear": {"angle_from_the_normal_deg": 27, "kinetic_energy_of_its_sideways_motion_eV": 0.05, "kinetic_energy_of_the_slab_eV": 0.03, "largest_move_of_an_atom_of_the_slab_Å": 0.08}}, "least_energy_of_a_particle_that_could_give_the_kick": {"about": "By the kinematics of one elastic head-on collision, from the r²SCAN threshold. They hold only for one direct hit from behind the atom, as by an electron that has crossed a thin foil, and aren't thresholds for a plasma's ions.", "an_ion_eV": {"He": 5.61, "Ne": 19.9, "Ar": 37.5, "Kr": 76.7, "Xe": 119.0}, "an_electron_keV": 1.65}, "tests_of_the_method": {"The frozen removal energy in r²SCAN on a Γ-centred 3×3 mesh": {"eV": 3.5, "difference_eV": 0.0, "difference_%": 0.0}}, "structure": {"about": "In Å, with atoms counted from 0.", "cell": [[10.872, 0.0, 0.0], [0.0, 10.872, 0.0], [0.0, 0.0, 24.3]], "symbols": ["Si", "Si", "Si", "Si", "Si", "Si", "Si", "Si", "Si", "Si", "Si", "Si", "Si", "Si", "Si", "Si", "H", "H", "H", "H", "H", "H", "H", "H", "H", "H", "H", "H", "H", "H", "H", "H", "Si", "Si", "Si", "Si", "Si", "Si", "Si", "Si", "Si", "Si", "Si", "Si", "Si", "Si", "Si", "Si", "Si", "Si", "Si", "Si", "Si", "Si", "Si", "Si", "Si", "Si", "Si", "Si", "Si", "Si", "Si", "Si", "Si", "Si", "Si", "Si", "Si", "Si", "Si", "Si", "H", "H", "H", "H"], "positions": [[5.436, 5.436, 2.928], [8.154, 8.154, 2.928], [5.436, 0.0, 2.928], [8.154, 2.718, 2.928], [0.0, 5.436, 2.928], [2.718, 8.154, 2.928], [0.0, 0.0, 2.928], [2.718, 2.718, 2.928], [9.513, 6.795, 4.287], [1.359, 9.513, 4.287], [9.513, 1.359, 4.287], [1.359, 4.077, 4.287], [4.077, 6.795, 4.287], [6.795, 9.513, 4.287], [4.077, 1.359, 4.287], [6.795, 4.077, 4.287], [4.622, 4.638, 2.007], [6.25, 6.233, 2.007], [7.356, 7.339, 2.007], [8.951, 8.968, 2.007], [4.644, 10.056, 2.0], [6.227, 0.815, 2.0], [7.338, 1.927, 2.0], [8.969, 3.509, 2.0], [0.791, 6.251, 2.0], [10.08, 4.62, 2.0], [3.533, 8.945, 2.0], [1.903, 7.362, 2.0], [0.814, 0.798, 2.007], [10.057, 10.074, 2.007], [1.92, 1.904, 2.007], [3.515, 3.532, 2.007], [8.173, 5.417, 5.644], [0.032, 8.116, 5.641], [8.134, 0.019, 5.644], [10.832, 2.755, 5.645], [2.706, 5.445, 5.647], [5.404, 8.192, 5.641], [2.729, 10.862, 5.646], [5.475, 2.681, 5.645], [1.364, 6.774, 7.087], [4.072, 9.534, 7.087], [1.338, 1.373, 6.916], [4.098, 4.064, 6.918], [6.793, 6.812, 6.902], [9.515, 9.495, 6.902], [6.812, 1.355, 7.102], [9.495, 4.081, 7.102], [0.0, 5.429, 8.503], [2.718, 8.154, 8.468], [-0.033, 0.014, 8.221], [2.717, 2.719, 8.247], [5.47, 5.424, 8.222], [8.154, 8.154, 8.229], [5.435, 10.877, 8.503], [8.154, 2.718, 8.526], [4.177, 6.747, 9.711], [6.875, 9.434, 9.729], [4.089, 1.511, 9.778], [6.675, 4.128, 9.759], [9.432, 6.873, 9.729], [1.259, 9.561, 9.71], [9.632, 1.308, 9.759], [1.346, 3.924, 9.78], [3.42, 4.688, 10.499], [5.971, 7.632, 10.955], [2.012, 0.75, 10.498], [5.029, 3.167, 11.192], [7.656, 5.916, 10.947], [10.336, 8.676, 10.954], [8.651, 10.391, 10.947], [0.404, 2.27, 11.196], [8.037, 5.566, 12.347], [5.557, 8.009, 12.338], [10.752, 8.297, 12.336], [8.272, 10.741, 12.347]], "held_atoms": [0, 1, 2, 3, 4, 5, 6, 7, 8, 9, 10, 11, 12, 13, 14, 15, 16, 17, 18, 19, 20, 21, 22, 23, 24, 25, 26, 27, 28, 29, 30, 31], "kicked_atoms": [72], "direction_of_the_kick": [0, 0, 1], "moves_of_over_0.2_Å_by_the_end_of_the_trial_at_3.7_eV": {"H 72": [-0.37, 0.35, 2.37]}}, "run_times": ["r²SCAN relaxation in VASP (76 atoms): 273 s on 32 vCPUs (Intel Xeon).", "single point in VASP (r²SCAN), 6 runs (75 to 76 atoms): 54 to 396 s each on 32 vCPUs (AMD EPYC, Intel Xeon).", "single points of a free atom or molecule in VASP, in several spin states (r²SCAN) (1 atoms): 19 s on 16 vCPUs (Intel Xeon).", "a leg of a r²SCAN trajectory in VASP, 3 runs (76 atoms): 2,035 to 2,887 s each on 32 vCPUs (AMD EPYC, Intel Xeon).", "single points in VASP (r²SCAN, r²SCAN+rVV10, PBEsol, RPBE), 2 runs (75 to 76 atoms): 133 to 447 s each on 32 vCPUs (AMD EPYC, Intel Xeon).", "single points of a free atom or molecule in VASP, in several spin states (r²SCAN, r²SCAN+rVV10, PBEsol, RPBE) (1 atoms): 44 s on 16 vCPUs (Intel Xeon).", "r²SCAN single point in VASP, with Bader's charges by critic2 (76 atoms): 61 s on 32 vCPUs (Intel Xeon).", "single points in VASP (r²SCAN, HSE06), 2 runs (75 to 76 atoms): 324 to 932 s each on 32 vCPUs (AMD EPYC, Intel Xeon).", "single points of a free atom or molecule in VASP, in several spin states (r²SCAN, HSE06) (1 atoms): 64 s on 16 vCPUs (AMD EPYC)."]}